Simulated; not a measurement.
{"formula": "BaZn(BO3)F", "space_group": "P-6", "property": "point defect", "of": {"defect": "Fe on Zn's site"}, "method": {"name": "HSE06 supercell at one k-point, with the atoms held where r²SCAN left them after a search in PBEsol, and corrected for its size", "program": "VASP 6.6.1, with our DFT code for the band gap and the permittivities, and pydefect 0.10.1 for the correction", "known_error": "Twelve levels of V to Ni in five semiconductors, none an oxide or halide, lay 0.2 eV too near the valence band on average and up to 0.75."}, "notes": ["Charges from +2 to −2 were calculated, in a supercell of 56 atoms whose images lie 10.0 Å apart. There, at one mean-value k-point, away from Γ, VASP relaxed 31 defect structures with PBEsol, and then, with r²SCAN, the best at each charge that the defect held. A relaxation stops, often at its first step in the second functional, once it is predicted to gain under 4 meV more in the first or 8 meV in the second, and that gain is counted. One that runs out of steps may have up to 50 meV left. The size correction (after Kumagai and Oba) uses a static permittivity of 8.9 to 11.7 by axis.", "VASP then ran HSE06 on four of the defect's structures and on the perfect cell, with the atoms held. Those are the states that were stable in r²SCAN or might become so, with any other spin that lay lowest in PBEsol but that neither of the two could hold, and the hybrid hasn't tested any other charge. The valence-band top is the perfect cell's highest level, moved by r²SCAN's step from its k-point to the true top, and the gap of 5.5 eV is HSE06's by our DFT code.", "An electron that might trap itself beside it wasn't sought.", "The remaining notes are on the crystal's structure and ground state.", "The gap in r²SCAN is typically 20 to 30% too narrow, by our tests."], "caution": "Some of these results are doubtful; see the notes after them.", "values": {"stable_charges": null, "transition_levels": null}, "structure": {"cell": {"a": 5.062, "c": 4.294}, "sites": [["Ba", "1a", 0, 0, 0], ["Zn", "1d", "1/3", "2/3", 0.5], ["B", "1f", "2/3", "1/3", 0.5], ["O", "3k", 0.3837, 0.074, 0.5], ["F", "1c", "1/3", "2/3", 0]], "relaxed_in": "r²SCAN", "starting_structure": "a measured one from the Crystallography Open Database"}, "ground_state": {"method": "r²SCAN", "program": "our DFT code", "energy_above_hull_meV_per_atom": 8, "magnetic_order": "none"}, "notes_on_the_results": {"notes": ["Its levels in HSE06 aren't settled, since not every run finished soundly.", "Counting from the valence-band top, the study from r²SCAN's energies, in the same gap, has (+1/0) at 3.00 eV.", "These further numbers aren't settled. By HSE06's own states, at +1, 0 and −2, (+1/0) lies 2.64 eV above the valence-band top."]}, "run_times": {"this_property": ["Our DFT code, r²SCAN single point (7 atoms, 150 k-points): 5 s on 4 vCPUs (Intel Xeon 6975P-C).", "Our DFT code, HSE06 single point with band energies (7 atoms, 80 k-points, bands at 3 k-points): 20 s on 16 vCPUs (AMD EPYC).", "Our DFT code, r²SCAN single point with band energies (7 atoms, 252 k-points, bands at 4 k-points): 7 s on 4 vCPUs (AMD EPYC).", "Our DFT code, r²SCAN DFPT Γ-point phonons, permittivity and Born charges with their ground state (7 atoms, 150 k-points, further k-points of its own for the field's response): 10 s on 16 vCPUs (AMD EPYC).", "pydefect, finite-size charge corrections, 33 runs: 2 to 5 s each on 4 vCPUs, summing to 95 s.", "Its runs, timed or not, include those on the perfect crystal, and the semilocal search for the defect's structures."]}}